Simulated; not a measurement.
{"formula": "Sc3Cu2Cd", "space_group": "P4/mmm", "property": "Bader charges", "method": {"name": "r²SCAN, with Bader's analysis of the density", "program": "our DFT code", "known_error": "In our tests on over 100 crystals, our DFT code's and VASP's mean charges of an element differed by 0.01 e in the median, and by about 0.3 e at most, in perchlorates, where our DFT code's match a calculation with all the electrons."}, "notes": ["A Bader charge is not an oxidation state: in a salt it's usually smaller, and in an alloy it also counts how the atoms share the space.", "Our own script averages the atoms' charges, and gives any maximum of the density on a bond between two like atoms of a non-metal or metalloid to those atoms.", "Electrons between the atoms, as in an electride, count as an atom's unless the density has a maximum there."], "structure": {"cell": {"a": 3.27, "c": 10.414}, "sites": [["Sc", "1a", 0, 0, 0], ["Sc", "2g", 0, 0, 0.3054], ["Cu", "2h", 0.5, 0.5, 0.1558], ["Cd", "1d", 0.5, 0.5, 0.5]], "relaxed_in": "r²SCAN", "starting_structure": "a calculated one from the Alexandria database"}, "values": {"mean_charges_e": {"Sc": 1.47, "Cu": -1.59, "Cd": -1.24}, "mean_basin_volumes_Å3": {"Sc": 12.1, "Cu": 23.1, "Cd": 28.7}}, "ground_state": {"method": "r²SCAN", "program": "our DFT code", "energy_above_hull_meV_per_atom": 2, "magnetic_order": "none"}, "run_times": {"this_property": ["Our DFT code, r²SCAN single point with Bader charges (6 atoms, 768 k-points): 16 s on 4 vCPUs (Intel Xeon)."]}}